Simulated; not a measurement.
{"formula": "KLiWO4", "space_group": "Cc", "property": "spin–orbit splittings at the band edges", "method": {"name": "r²SCAN with spin–orbit coupling", "program": "dft", "known_error": "In our tests on 11 semiconductors with no atom heavier than tellurium, r²SCAN's split-off energies were typically 5% under the measured ones (in Carrier and Wei, arXiv:cond-mat/0403409), while its gaps are usually too narrow, and its spin splittings have had only one test against measurement (Sakano et al., arXiv:1205.3005)."}, "notes": ["The bands, and so the gap, were made self-consistent with spin–orbit coupling, with no atom moved.", "Coordinates of k are in the reciprocal axes of the conventional cell.", "The remaining notes are on the crystal's structure and ground state.", "In a wide-gap oxide of Ti, V, Nb, Ta, Mo or W, the gap in r²SCAN is typically 0 to 15% below the measured edge of absorption, by our tests."], "structure": {"cell": {"a": 9.42, "b": 5.54, "c": 9.825, "beta": 111.56}, "sites": [["K", "4a", 0, 0.2134, 0], ["Li", "4a", 0.1208, 0.2376, 0.3706], ["W", "4a", 0.2457, 0.2484, 0.7471], ["O", "4a", 0.1009, 0.0685, 0.7726], ["O", "4a", 0.208, 0.4413, 0.267], ["O", "4a", 0.2486, 0.1946, 0.5697], ["O", "4a", 0.4272, 0.1735, 0.8804]], "relaxed_in": "r²SCAN", "starting_structure": "a guess, made by putting other elements into another crystal's structure, and relaxing or resizing it with learned potentials"}, "values": {"r²SCAN_gap_without_the_coupling_eV": 5.68, "r²SCAN_gap_with_the_coupling_eV": 5.68, "valence_top_at": "zone-boundary point k = (1, 0, 0)", "conduction_bottom_at": "Γ", "valence_spin_splitting_meV": 0, "valence_spin_splitting_coefficient_α_eV_Å": "under 0.05", "conduction_spin_splitting_meV": 0, "conduction_spin_splitting_coefficient_α_eV_Å": "under 0.05"}, "ground_state": {"method": "r²SCAN", "program": "dft", "energy_above_hull_meV_per_atom": 0, "magnetic_order": "none"}, "notes_on_the_results": {"notes": ["Without the coupling, neither edge is a threefold level that lies clear of the other bands, so no split-off energy is given.", "Spins at the valence edge: the band's two branches lie within 1 meV of each other. Near the zone-boundary point k = (1, 0, 0) they have no splitting that is linear in k, or one with a coefficient under 0.05 eV Å. The fit gives about 0.019, which is too small to be resolved here.", "Spins at the conduction edge: the band's two branches lie within 1 meV of each other. Near Γ they have no splitting that is linear in k, or one with a coefficient under 0.05 eV Å. The fit gives about 0.044, which is too small to be resolved here."]}, "run_times": {"this_property": ["r²SCAN+SOC single point with band energies (14 atoms, 48 k-points, with a search for the band edges over many further k-points): 53 s on 16 vCPUs (Intel Xeon)."]}}